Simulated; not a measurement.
{"formula": "La2RuPt3As4", "space_group": "P-4m2", "property": "Bader charges", "method": {"name": "r²SCAN, with Bader's analysis of the density", "program": "our DFT code", "known_error": "In our tests on over 100 crystals, our DFT code's and VASP's mean charges of an element differed by 0.01 e in the median, and by about 0.3 e at most, in perchlorates, where our DFT code's match a calculation with all the electrons."}, "notes": ["Sites are numbered by element in the order of the structure's list, and are given only where an element's atoms differ by 0.05 e or more.", "A Bader charge is not an oxidation state: in a salt it's usually smaller, and in an alloy it also counts how the atoms share the space.", "Our own script averages the atoms' charges, and gives any maximum of the density on a bond between two like atoms of a non-metal or metalloid to those atoms.", "Electrons between the atoms, as in an electride, count as an atom's unless the density has a maximum there.", "The values leave out spin–orbit coupling.", "The remaining notes are on the crystal's structure and ground state.", "The magnetic orders were compared without spin–orbit coupling, which is strong on Ru, and can change which is lowest.", "r²SCAN can give a metal moments that are too large, or that the real one lacks, and can choose the wrong order."], "values": {"mean_charges_e": {"La": 1.64, "Ru": -0.24, "Pt": -0.83, "As": -0.14}, "charges_of_unlike_sites_e": {"Pt1": -0.76, "Pt2": -0.86, "As1": -0.03, "As2": -0.02, "As3": -0.26}, "mean_basin_volumes_Å3": {"La": 21.0, "Ru": 18.7, "Pt": 21.3, "As": 17.4}}, "structure": {"cell": {"a": 4.389, "c": 10.086}, "sites": [["La", "2g", 0, 0.5, 0.2494], ["Ru", "1a", 0, 0, 0], ["Pt", "1b", 0.5, 0.5, 0], ["Pt", "2g", 0, 0.5, 0.6213], ["As", "1c", 0.5, 0.5, 0.5], ["As", "1d", 0, 0, 0.5], ["As", "2g", 0, 0.5, 0.8689]], "relaxed_in": "r²SCAN", "starting_structure": "a calculated one from the Alexandria database"}, "ground_state": {"method": "r²SCAN", "program": "our DFT code", "energy_above_hull_meV_per_atom": 101, "magnetic_order": "antiferromagnetic"}, "run_times": {"this_property": ["Our DFT code, r²SCAN single point with Bader charges (20 atoms, 256 k-points, spin-polarised): 52 s on 16 vCPUs (AMD EPYC)."]}}